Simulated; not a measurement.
{"material": "amorphous Si₉₄Al₆ oxynitride with 13% N", "nominal_atomic_percent": {"Al": 2.11, "N": 8.44, "O": 56.47, "Si": 32.99}, "how_its_cells_were_made": "The learned potential PET-MAD-S 1.6 cooled 6 melts of about 98 atoms (starting temperature 4100 to 4500 K) at 91 to 99 K/ps, with its pressure corrected to DFT's, to 45% of their starting temperature, and then to 300 K in a few ps. VASP, in r²SCAN+rVV10 without spin, then relaxed each glass's atoms and volume at 0 K. Springs kept the hot anions from pairing. So fast a quench leaves more disorder than a real glass has, and the composition may really crystallise or unmix.", "cell": "Number 5 of 6. One cell's values scatter about the glass's.", "atoms_in_the_cell": {"Al": 3, "N": 9, "O": 57, "Si": 33}, "structure": {"method": "A learned potential's quench, last relaxed in r²SCAN+rVV10 by our DFT code.", "cubic_cell_side_angstrom": 11.133, "positions_angstrom": {"Al": [[6.62, 9.72, 3.72], [8.99, 9.15, 1.28], [9.01, 8.59, 4.28]], "N": [[9.41, 2.76, 0.28], [5.35, 6.76, 6.7], [5.91, 0.32, 4.29], [2.82, 5.25, 6.6], [2.7, 1.93, 10.86], [10.06, 1.85, 7.49], [1.54, 1.27, 8.31], [7.29, 8.49, 5.08], [0.91, 0.76, 5.73]], "O": [[6.7, 3.15, 0.03], [10.32, 0.68, 9.93], [3.8, 7.36, 1.72], [8.27, 9.45, 2.93], [0.8, 10.7, 3.25], [7.75, 0.85, 10.78], [1.38, 9.23, 5.2], [6.19, 6.8, 1.01], [1.32, 5.73, 8.91], [9.94, 8.26, 6.94], [10.0, 2.33, 4.83], [10.03, 10.06, 5.21], [2.93, 7.77, 6.61], [5.71, 10.86, 6.9], [0.52, 3.05, 9.81], [0.77, 0.93, 1.21], [9.53, 10.8, 0.99], [0.72, 7.31, 10.91], [6.92, 1.41, 2.07], [8.25, 10.25, 7.32], [4.02, 9.79, 5.21], [0.87, 3.36, 6.37], [9.99, 6.7, 8.98], [5.17, 1.0, 0.28], [2.89, 3.61, 8.73], [6.39, 10.35, 9.26], [3.77, 10.7, 9.87], [7.94, 6.7, 7.13], [1.34, 9.26, 1.15], [3.56, 6.62, 4.31], [5.05, 2.87, 3.39], [7.46, 2.7, 4.16], [10.02, 7.22, 4.38], [5.61, 8.96, 2.61], [7.37, 1.46, 8.01], [0.85, 3.5, 1.19], [9.22, 4.74, 4.35], [1.47, 6.83, 2.37], [10.86, 10.46, 7.82], [6.47, 6.82, 9.46], [10.29, 8.09, 1.82], [2.75, 2.28, 2.42], [2.53, 10.24, 7.28], [5.16, 8.98, 0.05], [2.82, 3.56, 4.62], [3.06, 11.0, 1.39], [3.98, 5.96, 8.92], [8.03, 5.35, 10.98], [3.65, 1.12, 6.13], [0.78, 5.27, 4.61], [8.24, 3.48, 6.48], [10.61, 5.12, 10.85], [8.18, 8.13, 0.06], [8.4, 3.59, 9.06], [3.4, 4.85, 2.44], [10.29, 5.71, 6.54], [4.65, 8.5, 8.65]], "Si": [[10.88, 3.58, 0.01], [2.71, 5.16, 8.31], [0.51, 10.52, 4.8], [6.94, 11.04, 7.9], [1.99, 2.47, 9.42], [3.66, 0.55, 0.03], [2.75, 9.23, 6.06], [0.13, 6.23, 9.89], [7.29, 6.81, 10.93], [2.25, 0.65, 6.88], [9.54, 6.8, 7.45], [5.17, 6.97, 8.51], [5.22, 8.05, 1.38], [9.73, 9.82, 6.91], [9.33, 0.95, 0.05], [8.7, 3.32, 4.92], [3.56, 3.42, 3.21], [0.64, 7.81, 1.33], [6.83, 7.37, 6.17], [10.98, 0.82, 8.49], [4.83, 0.05, 5.59], [6.29, 1.79, 3.51], [3.73, 6.55, 5.94], [8.52, 2.59, 7.8], [8.13, 3.76, 10.67], [6.61, 1.61, 0.51], [3.02, 6.41, 2.74], [1.8, 4.38, 5.54], [1.48, 10.7, 1.77], [1.79, 2.2, 1.16], [5.0, 9.64, 9.74], [10.38, 5.77, 4.9], [11.02, 2.11, 6.07]]}}, "density": {"method": "The volume that VASP's r²SCAN+rVV10 gave after the learned potential's quench.", "known_error": "It was 4% from the measured density (root mean square) in 45 oxide glasses and dense films.", "g_per_cm3": 2.46}, "thermal_conductivity": {"method": "Calculated by the harmonic theory of Allen and Feldman, in r²SCAN+rVV10 without spin, by our plane-wave PAW DFT code. That relaxed the cell's atoms again at its volume, to 0.003 eV/Å, and found its force constants by perturbation theory, at 500 eV and Γ. They were interpolated to 4×4×4 wavevectors, with the long-ranged forces of the Born charges. A mode's diffusivity sums its couplings to the others by the heat flux, and we gave that sum's delta function a Gaussian's standard deviation of 1.5 meV, which is four spacings of the lower half of the modes. The modes have Bose–Einstein statistics, and the structure is frozen at every temperature. Anharmonicity, the long free paths of sound waves, any electrons' heat and a film's interfaces are left out.", "known_error": "It usually reads low, and it failed its check on films. For about 55 bulk oxide glasses at room temperature, it gave a median 0.8 of the measured value, and 0.65 to 1.1 for eight in ten. About a quarter of those were measured as diffusivities, which we multiplied by our own heat capacities. For 19 oxide and nitride films the median was 0.8 too, but that range was 0.5 to 1.6, and it predicted the changes between one laboratory's films no better than assuming none. In–Zn and In–Ga–Zn oxides read 0.45 to 0.75, and no oxide of Hf or Zr could be checked. Other temperatures are nearly unchecked, and the cold values can be much lower still, as Si₃N₄'s was at 100 K.", "at_300_k_w_per_m_k": 1.1, "along_x_y_and_z_at_300_k_w_per_m_k": [1.17, 1.06, 1.06], "by_temperature_w_per_m_k": {"100 K": 0.506, "150 K": 0.733, "200 K": 0.893, "250 K": 1.01, "300 K": 1.1, "400 K": 1.21, "500 K": 1.29, "600 K": 1.33}}, "dielectric_response": {"method": "Perturbation theory in r²SCAN+rVV10 by our DFT code, on a shifted 2×2×2 mesh, with the ions' part from the harmonic modes at Γ. One soft mode can dominate that part in a cell.", "known_error": "These weren't themselves checked against measurements. In 356 oxide cells both constants were a median 2% above those of a method in VASP, whose static constant erred by about 25% against measured oxides. That one was 1.6 to 1.8 times too high for five of nine films with much La or Zr, and only 0.4 to 0.6 of the four highest measured constants, those of Nb₂O₅, SrTa₂O₆, LaLuO₃ and a bismuth borate.", "electronic_dielectric_constant": 2.45, "static_dielectric_constant": 4.75, "mean_born_charges_e": {"Al": 2.76, "N": -1.99, "O": -1.7, "Si": 3.23}}, "run_times": ["r²SCAN+rVV10 relaxation, perturbation theory with a field and Allen–Feldman sums in our DFT code (102 atoms): 345 s on 16 vCPUs (AMD EPYC)."]}